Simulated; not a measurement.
{"material": "amorphous Si₆₁Al₃₉ oxynitride with 47% N", "family": "silicate glasses and oxynitrides", "design": {"base": "Si", "second": "Al", "second_percent": 39, "third": null, "third_percent": 0, "fourth": null, "fourth_percent": 0, "nitrogen": 47}, "nominal_atomic_percent": {"Al": 15.84, "N": 27.91, "O": 31.47, "Si": 24.78}, "method": "One cell of this glass, which learned potentials quenched from the melt and DFT then relaxed. One cell's values scatter about the glass's. Springs kept the hot anions from pairing. So fast a quench leaves more disorder than a real glass has, and the composition may really crystallise or unmix. VASP then calculated the cells in r²SCAN+rVV10 at one k-point, without spin. A cell counts as relaxed if no force is over 0.15 eV/Å. A learned potential proposes how the ions follow a strain or a field, and directions in which it slides are pinned. That can leave one cell's modulus a fifth too high. The moduli are Voigt's averages, an upper bound. Neighbours are counted within 1.32 times the cation's usual distance to its three nearest anions, and their means are over the cations. The mean bond length averages each kind of bond's median. The formation energy is from the elements' crystals and molecules, whose runs had their own cutoff and k-meshes, with no correction. The electrons' responses are plain r²SCAN's. The spectrum is of independent electrons on a finer mesh, with the empty bands raised by HSE06's shift. Tauc's line is fitted where α is 30,000 to 200,000 per cm, and no gap is given where it ends well below the cells' lowest transitions. The index is at 633 nm, from ε∞ in a finite field, with that spectrum's dispersion.", "check_against_measurements": {"summary": "Against measurements on dense films and bulk glasses of oxides and oxynitrides, this method's mean error, and its root-mean-square error in a change, were: density 1% low and 5% (45 cases); Young's modulus 18% low and 21% (29 cases); index 1% high and 3% (34 cases); dielectric constant κ 3% low and 37% (76 cases); Tauc gap 13% low and 23% (31 cases, and 1 with no value). Over amorphous materials of all sorts, they were 1% high and 2% for 50 bond lengths, and 1% high and 13% for 53 coordination numbers. No formation energy or thermal conductivity was compared.", "properties": {"density": {"bar": "met", "least_change_taken_as_resolved": "12%"}, "Young's modulus": {"bar": "missed, with an error in a change of 21% (23% among films), against a bar of 11% and 64% for predicting no change", "least_change_taken_as_resolved": "26%"}, "refractive index": {"bar": "missed, with an error in a change of 4.1% among films, against a bar of 3.5% and 19% for predicting no change", "least_change_taken_as_resolved": "7%"}, "dielectric constant κ": {"bar": "missed, with an error in a change of 37% (45% among films), against a bar of 15% and 90% for predicting no change", "least_change_taken_as_resolved": "57%"}, "Tauc gap": {"bar": "missed, with an error in a change of 23%, against a bar of 9% and 39% for predicting no change", "least_change_taken_as_resolved": "26%"}, "mean bond length": {"bar": "missed, with an error in a change of 2.7% among films, against a bar of 2% and 22% for predicting no change", "least_change_taken_as_resolved": "4%"}, "mean coordination number": {"bar": "missed, with an error in a change of 13% (15% among films), against a bar of 10% and 69% for predicting no change", "least_change_taken_as_resolved": "17%"}}}, "atoms_in_the_cell": {"Al": 16, "N": 28, "O": 32, "Si": 25}, "density_g_per_cm3": 2.928, "youngs_modulus_gpa": 168.425, "mean_coordination": 4.171, "mean_bond_length_angstrom": 1.758, "formation_energy_ev_per_atom": -2.083, "bulk_modulus_gpa": 98.335, "shear_modulus_gpa": 69.337, "failures": [], "structure_from_the_learned_potential": {"cubic_cell_side_angstrom": 10.504, "positions_angstrom": {"Al": [[0.681, 8.15, 1.116], [1.186, 9.927, 5.154], [8.644, 3.132, 0.379], [2.313, 1.185, 3.437], [2.536, 3.654, 5.571], [4.409, 4.475, 10.357], [6.49, 7.497, 8.705], [4.819, 2.241, 3.963], [1.406, 6.886, 4.206], [10.152, 5.768, 0.516], [10.255, 1.852, 3.602], [7.187, 1.165, 2.956], [1.525, 8.355, 7.514], [3.069, 8.459, 2.731], [8.98, 8.703, 7.964], [5.259, 10.392, 9.312]], "N": [[4.663, 2.67, 10.373], [7.023, 5.791, 8.201], [1.861, 1.857, 10.363], [5.032, 0.311, 7.456], [3.396, 7.868, 0.732], [8.665, 0.023, 8.343], [10.163, 6.18, 4.216], [6.687, 0.638, 10.209], [3.314, 2.27, 2.286], [3.67, 5.775, 9.242], [5.176, 9.174, 5.187], [3.515, 1.948, 5.216], [0.757, 4.005, 6.234], [3.87, 0.08, 0.058], [1.194, 9.775, 0.544], [7.687, 5.112, 2.834], [0.855, 8.088, 5.568], [7.15, 2.573, 1.625], [8.505, 5.113, 0.16], [2.685, 9.804, 6.287], [6.022, 5.152, 0.298], [7.374, 3.115, 9.46], [9.57, 1.552, 0.137], [3.203, 5.013, 1.191], [8.799, 7.344, 6.633], [6.901, 7.475, 1.225], [4.874, 8.741, 2.459], [9.613, 3.435, 4.061]], "O": [[7.229, 9.824, 3.368], [0.473, 1.343, 8.0], [10.328, 4.726, 1.892], [8.125, 7.926, 9.398], [1.168, 6.61, 0.081], [3.172, 7.528, 4.374], [1.332, 3.855, 8.818], [2.89, 1.866, 7.775], [9.572, 7.425, 1.094], [5.366, 0.724, 3.25], [2.543, 4.414, 3.901], [9.096, 8.636, 4.274], [3.504, 4.682, 6.64], [8.653, 9.743, 0.63], [1.665, 6.273, 7.607], [0.74, 1.378, 2.236], [8.491, 4.68, 6.109], [9.84, 10.329, 5.949], [9.775, 5.341, 8.22], [2.678, 8.764, 8.824], [1.457, 7.626, 2.589], [2.395, 9.937, 3.52], [6.603, 8.666, 7.465], [0.112, 8.594, 8.396], [9.103, 2.239, 6.499], [5.52, 8.559, 9.835], [3.883, 7.345, 6.879], [7.349, 0.006, 5.773], [8.847, 0.851, 3.691], [5.023, 3.991, 3.074], [0.988, 1.196, 4.667], [6.67, 2.603, 4.116]], "Si": [[9.651, 3.58, 5.752], [6.31, 2.256, 10.476], [6.066, 9.845, 6.526], [8.464, 5.822, 7.25], [5.63, 9.624, 3.614], [3.569, 0.847, 6.672], [3.35, 4.033, 2.53], [3.329, 5.953, 7.592], [0.619, 0.946, 0.641], [9.6, 0.903, 7.258], [1.619, 2.228, 8.715], [0.736, 4.872, 7.681], [2.817, 6.317, 0.153], [9.483, 4.932, 3.291], [7.176, 4.775, 9.537], [8.388, 0.428, 9.967], [8.498, 10.067, 4.695], [8.246, 8.213, 0.498], [5.215, 8.139, 0.943], [3.697, 8.455, 5.667], [2.72, 9.361, 10.298], [7.237, 5.782, 1.291], [6.699, 3.722, 2.899], [9.749, 7.486, 5.252], [3.451, 1.681, 0.552]]}}, "structure_relaxed_by_dft": {"cubic_cell_side_angstrom": 10.495, "positions_angstrom": {"Al": [[0.666, 8.144, 1.119], [1.179, 9.922, 5.159], [8.634, 3.129, 0.386], [2.309, 1.185, 3.436], [2.533, 3.647, 5.574], [4.412, 4.477, 10.357], [6.489, 7.491, 8.694], [4.812, 2.241, 3.951], [1.416, 6.888, 4.201], [10.147, 5.756, 0.51], [10.249, 1.855, 3.596], [7.184, 1.164, 2.969], [1.529, 8.34, 7.501], [3.059, 8.455, 2.718], [8.981, 8.693, 7.96], [5.254, 10.375, 9.299]], "N": [[4.664, 2.674, 10.371], [7.007, 5.788, 8.191], [1.861, 1.855, 10.356], [5.03, 0.318, 7.451], [3.388, 7.863, 0.727], [8.651, 0.016, 8.33], [10.172, 6.179, 4.224], [6.678, 0.626, 10.205], [3.317, 2.26, 2.286], [3.668, 5.768, 9.24], [5.168, 9.171, 5.185], [3.517, 1.947, 5.213], [0.751, 3.99, 6.233], [3.874, 0.076, 0.058], [1.19, 9.768, 0.542], [7.688, 5.113, 2.839], [0.87, 8.078, 5.578], [7.157, 2.566, 1.632], [8.495, 5.103, 0.169], [2.685, 9.811, 6.283], [6.02, 5.16, 0.296], [7.369, 3.106, 9.453], [9.56, 1.554, 0.134], [3.197, 5.008, 1.191], [8.778, 7.351, 6.62], [6.889, 7.475, 1.223], [4.868, 8.727, 2.455], [9.601, 3.437, 4.054]], "O": [[7.226, 9.81, 3.372], [0.466, 1.34, 7.997], [10.344, 4.738, 1.899], [8.117, 7.924, 9.39], [1.163, 6.604, 0.079], [3.171, 7.526, 4.363], [1.308, 3.854, 8.822], [2.884, 1.875, 7.77], [9.558, 7.411, 1.09], [5.365, 0.722, 3.242], [2.542, 4.394, 3.903], [9.122, 8.635, 4.253], [3.497, 4.679, 6.636], [8.655, 9.735, 0.629], [1.658, 6.263, 7.613], [0.746, 1.381, 2.236], [8.478, 4.678, 6.098], [9.837, 10.314, 5.942], [9.754, 5.346, 8.205], [2.68, 8.761, 8.808], [1.455, 7.615, 2.581], [2.384, 9.929, 3.509], [6.591, 8.656, 7.454], [0.117, 8.575, 8.392], [9.083, 2.23, 6.488], [5.512, 8.543, 9.816], [3.856, 7.344, 6.87], [7.352, 10.492, 5.768], [8.846, 0.85, 3.687], [5.021, 3.981, 3.06], [0.988, 1.201, 4.668], [6.66, 2.598, 4.121]], "Si": [[9.634, 3.573, 5.745], [6.307, 2.246, 10.468], [6.061, 9.84, 6.521], [8.442, 5.825, 7.234], [5.622, 9.61, 3.61], [3.568, 0.855, 6.666], [3.34, 4.022, 2.524], [3.323, 5.948, 7.593], [0.617, 0.947, 0.639], [9.587, 0.898, 7.251], [1.611, 2.228, 8.713], [0.725, 4.867, 7.674], [2.81, 6.313, 0.152], [9.489, 4.939, 3.294], [7.172, 4.767, 9.525], [8.38, 0.426, 9.955], [8.499, 10.054, 4.687], [8.236, 8.208, 0.502], [5.208, 8.134, 0.937], [3.685, 8.457, 5.659], [2.716, 9.358, 10.282], [7.237, 5.783, 1.295], [6.704, 3.721, 2.903], [9.753, 7.484, 5.253], [3.452, 1.678, 0.551]]}}, "run_times": ["melt and quench on the learned potential PET-MAD-S 1.6 (with VASP's single points, to correct its pressure), 6 runs (96 to 101 atoms): 6,563 to 9,833 s each on 4 vCPUs (AMD EPYC).", "r²SCAN+rVV10 relaxation in VASP, 6 runs (96 to 101 atoms): 256 to 337 s each on 16 vCPUs (AMD EPYC).", "r²SCAN response to a field in VASP, 4 runs (96 to 101 atoms): 660 to 911 s each on 16 vCPUs (AMD EPYC).", "r²SCAN+rVV10 force constants in VASP, 4 runs (96 to 101 atoms): 387 to 627 s each on 16 vCPUs (AMD EPYC, Intel Xeon).", "r²SCAN+rVV10 elastic constants in VASP, 6 runs (96 to 101 atoms): 658 to 884 s each on 16 vCPUs (AMD EPYC).", "HSE06 levels in VASP, 4 runs (96 to 101 atoms): 81 to 591 s each on 16 vCPUs (AMD EPYC).", "r²SCAN optical spectrum in VASP, 4 runs (96 to 101 atoms): 378 to 558 s each on 16 vCPUs (AMD EPYC)."]}